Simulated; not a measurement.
{"material": "amorphous SiO₂/largely crystalline HfO₂ with an oxide layer of 75% Yb and 25% Mg", "family": "dipole layers between amorphous silica and largely crystalline hafnia", "design": {"dopant": "Mg", "codopant": "Yb", "share": 75}, "added_cations_1e14_per_cm2": {"Mg": 1.81, "Yb": 5.44}, "method": "Learned potentials made this structure. NEP89 quenched the two films, and PET-MAD relaxed them, and then, with every mass set to 25 u, melted the middle of the stack at 5000 K, held it at 3200 K for 4.5 ps, cooled it to 1400 K in 9 ps and then to 100 K, and relaxed it. r²SCAN in VASP at 420 eV (PAW, Γ point, dipole correction) then relaxed it for up to 12 steps, towards 0.12 eV/Å. Atoms tagged 0 stayed where the potentials put them, and those tagged 2 moved as one body. A threshold shift is the vacuum step of a blank, which is the same stack with a layer of HfO₂, less this stack's. The learned potential is poor for open 4f shells, so it melted Lu in place of Yb, and only the DFT relaxation tells the two apart. There Yb is trivalent, with its 4f electrons held in the core, so their levels are left out of the gap. Our DFT code has no PAW file of Eu, Gd or Yb with 4f in the core, so VASP calculated these cells. The undoped ones are our DFT code's.", "check_against_measurements": "This method missed its check: for six elements, differences between mean shifts were 0.32 V off, where 0.25 was allowed and predicting no change gives 0.44. That supports a large change's direction, and not its size. The other quantities are unchecked. No measured shift was compared for Yb.", "limits": "There is no silicon channel, gate metal or fixed charge, and the layer was put at the interface by hand. The potentials have no explicit long-range electrostatics. PET-MAD's energies favour large dipoles more than r²SCAN's do, so it probably exaggerates differences between layers. The slab's free faces can set its gap. The melt's height is fixed by an assumed volume for each oxide, which the added thickness mostly repeats.", "note": "This is one small glass. Its step scatters from glass to glass by 0.6 to 1.2 V, depending on the layer, so only the mean of many is a prediction. A state's shares are of its weight inside VASP's PAW spheres, and another division would give other shares.", "zero_of_the_shifts": "The blank only adds HfO₂ to HfO₂, which should shift nothing, yet its vacuum step lies 0.26 ± 0.05 V from that of the stack with no layer, for an unknown cause. So the zero of these shifts is unsure by about that much, and those from the blank were mostly more negative than the measured ones.", "threshold_shift_of_all_cells_V": {"mean": -0.277, "standard_error": 0.067, "cells": 126, "mean_from_the_stack_with_no_layer": -0.003}, "r2SCAN": {"vacuum_step_hafnia_less_silica_eV": -0.723, "slab_gap_eV": 4.28, "highest_filled_state_shares": {"Si": 0.0, "O": 0.93, "Hf": 0.04, "Mg": 0.0, "Yb": 0.02}, "lowest_empty_state_shares": {"Si": 0.13, "O": 0.36, "Hf": 0.05, "Mg": 0.01, "Yb": 0.45}, "threshold_shift_V": -0.238, "largest_force_left_eV_per_angstrom": 0.164, "dopants": {"Mg": {"effective_coordination_number": 4.4, "oxygen_bond_angstrom": 2.059, "share_of_its_oxygens_on_Si": 0.6, "share_of_its_oxygens_on_Hf": 0.3}, "Yb": {"effective_coordination_number": 4.6, "oxygen_bond_angstrom": 2.17, "share_of_its_oxygens_on_Si": 0.67, "share_of_its_oxygens_on_Hf": 0.29}}, "Si_O_Si_bridges": 40, "oxygens_on_one_Si": 16, "O_O_bonds": 0}, "structure_from_the_learned_potentials": {"cell_angstrom": [10.5, 10.5, 29.0], "elements": "Si O Si O O Si Si O Si O O O O Si O Si O O O O Si O Si O O Si Si Si O O O O Si O O Si O O O Si O O O Si O Si O O O O O O O Si Si O O O O O O O Si Si Si O Si O O Si O O Hf Hf Hf Hf Hf O O O Hf Hf O Hf Hf O O O O O O Hf O O O O O O Hf Hf O Hf O O O O O O Hf O O O Hf O Hf O Hf Hf O O O O O Hf O Hf O O O O O Hf Hf O Hf Hf O O O O O O O O O O O Mg Yb Yb Yb O O O O Yb O O O Mg Yb O Yb", "tags": "1111001010010000000001011110000101010010101000101011001100011111111100112221222221112211211212121111121211121212221211212212121212211221211121221111111111111111111", "positions_angstrom": [[6.823, 4.726, 9.207], [6.057, 0.215, 12.989], [2.715, 1.596, 10.966], [10.012, 10.448, 12.78], [0.617, 8.298, 5.872], [5.634, 7.336, 8.553], [8.268, 4.044, 12.037], [6.863, 6.361, 9.002], [0.3, 9.169, 12.315], [8.092, 10.269, 7.948], [0.619, 5.64, 6.008], [5.154, 8.105, 9.819], [3.835, 1.949, 5.382], [0.667, 4.243, 6.838], [4.625, 6.351, 7.727], [8.202, 0.136, 6.354], [4.425, 3.103, 7.623], [7.179, 9.641, 5.542], [0.771, 4.534, 8.436], [8.822, 2.155, 8.582], [4.677, 1.736, 8.462], [7.835, 4.345, 10.44], [8.435, 2.931, 7.216], [2.616, 8.763, 9.782], [8.27, 5.577, 12.64], [4.537, 1.029, 13.504], [5.905, 9.039, 12.658], [1.352, 7.004, 6.468], [7.817, 1.752, 6.231], [5.42, 7.312, 5.38], [9.778, 3.491, 6.516], [0.136, 9.056, 10.592], [3.579, 0.453, 6.025], [9.769, 3.402, 12.006], [2.006, 3.444, 6.405], [3.834, 8.247, 10.701], [9.753, 10.49, 5.874], [1.272, 7.04, 8.101], [3.599, 6.731, 11.239], [5.799, 8.831, 5.947], [4.447, 9.108, 11.898], [2.869, 7.014, 5.919], [3.575, 1.054, 12.206], [7.788, 0.97, 8.997], [6.238, 1.427, 8.786], [0.658, 9.84, 6.37], [1.682, 2.641, 11.65], [2.009, 0.063, 5.815], [0.378, 6.243, 10.511], [0.725, 9.852, 7.979], [8.017, 0.606, 10.512], [9.772, 2.83, 16.654], [3.978, 0.544, 7.603], [3.627, 3.347, 6.228], [3.963, 5.115, 10.692], [1.701, 0.592, 10.18], [5.976, 8.555, 7.54], [4.214, 4.76, 5.629], [7.401, 4.099, 7.739], [5.306, 4.64, 9.837], [1.816, 8.809, 12.753], [3.822, 1.996, 9.835], [0.686, 3.22, 12.79], [1.284, 5.817, 9.24], [0.271, 1.806, 15.688], [7.476, 2.894, 12.863], [1.262, 9.682, 9.543], [3.884, 4.361, 12.06], [4.566, 9.791, 5.464], [4.319, 6.324, 6.124], [4.815, 2.501, 14.094], [2.731, 5.175, 9.639], [6.891, 4.412, 22.088], [9.479, 2.659, 23.186], [4.228, 9.661, 23.179], [2.809, 4.673, 18.086], [9.481, 9.658, 23.184], [8.332, 0.912, 23.612], [5.482, 6.16, 21.603], [2.76, 6.161, 21.799], [1.645, 4.412, 22.09], [5.598, 5.953, 19.486], [4.496, 4.139, 19.06], [0.25, 2.78, 19.484], [9.478, 6.158, 23.186], [5.522, 4.415, 23.563], [1.34, 7.935, 19.942], [1.418, 6.257, 17.852], [0.272, 7.914, 23.552], [9.606, 1.206, 18.998], [6.936, 5.943, 18.0], [1.645, 7.912, 22.083], [4.472, 1.275, 18.604], [8.33, 4.412, 23.614], [6.264, 9.354, 17.789], [0.271, 4.407, 23.56], [9.601, 4.438, 18.985], [1.904, 2.809, 18.356], [2.63, 8.018, 17.912], [2.495, 0.82, 18.142], [3.528, 9.488, 18.979], [6.894, 7.907, 22.084], [1.438, 0.836, 19.916], [2.758, 2.664, 21.802], [6.67, 0.862, 19.996], [3.886, 6.561, 18.636], [3.277, 4.416, 16.273], [0.233, 2.654, 21.604], [5.861, 2.642, 19.349], [8.012, 6.158, 21.792], [6.436, 7.904, 19.852], [5.479, 2.67, 21.603], [6.895, 0.912, 22.084], [2.758, 9.662, 21.791], [10.378, 9.648, 19.334], [5.521, 0.913, 23.551], [8.431, 1.012, 17.12], [5.403, 9.836, 19.47], [8.332, 7.905, 23.612], [7.252, 2.727, 17.871], [8.007, 2.663, 21.798], [3.081, 7.915, 23.61], [8.847, 9.662, 17.896], [4.228, 2.663, 23.189], [1.208, 9.604, 17.873], [1.642, 0.911, 22.085], [7.376, 8.076, 15.87], [3.081, 0.91, 23.61], [0.516, 2.377, 14.168], [0.23, 9.663, 21.599], [5.522, 7.912, 23.555], [7.801, 7.881, 17.832], [8.334, 4.47, 17.299], [3.081, 4.415, 23.62], [4.23, 6.162, 23.188], [0.208, 6.222, 19.475], [5.481, 9.657, 21.596], [9.336, 7.704, 19.288], [6.784, 4.365, 20.062], [9.089, 6.247, 16.66], [0.237, 6.157, 21.606], [1.47, 4.58, 20.017], [0.272, 0.907, 23.558], [8.004, 9.659, 21.802], [10.047, 7.727, 12.755], [7.276, 8.548, 11.95], [1.296, 4.619, 13.312], [6.625, 2.773, 14.791], [1.604, 6.586, 12.509], [8.052, 6.413, 14.823], [8.79, 7.148, 11.21], [4.041, 10.446, 14.562], [9.696, 0.598, 15.645], [1.664, 1.346, 16.347], [3.005, 6.566, 14.014], [8.158, 0.818, 12.49], [5.565, 8.233, 13.995], [7.412, 4.482, 15.455], [3.619, 8.506, 16.309], [3.371, 8.498, 14.291], [5.702, 9.558, 15.762], [6.941, 0.951, 15.731], [3.357, 4.517, 14.19]]}, "structure_after_r2SCAN": {"cell_angstrom": [10.5, 10.5, 29.0], "elements": "Si O Si O O Si Si O Si O O O O Si O Si O O O O Si O Si O O Si Si Si O O O O Si O O Si O O O Si O O O Si O Si O O O O O O O Si Si O O O O O O O Si Si Si O Si O O Si O O Hf Hf Hf Hf Hf O O O Hf Hf O Hf Hf O O O O O O Hf O O O O O O Hf Hf O Hf O O O O O O Hf O O O Hf O Hf O Hf Hf O O O O O Hf O Hf O O O O O Hf Hf O Hf Hf O O O O O O O O O O O Mg Yb Yb Yb O O O O Yb O O O Mg Yb O Yb", "tags": "1111001010010000000001011110000101010010101000101011001100011111111100112221222221112211211212121111121211121212221211212212121212211221211121221111111111111111111", "positions_angstrom": [[6.812, 4.722, 9.162], [6.021, 0.257, 12.702], [2.69, 1.616, 10.916], [9.935, 10.434, 12.756], [0.617, 8.298, 5.872], [5.634, 7.336, 8.553], [8.314, 4.137, 11.882], [6.863, 6.361, 9.002], [0.238, 9.172, 12.314], [8.092, 10.269, 7.948], [0.619, 5.64, 6.008], [5.076, 8.101, 9.78], [3.835, 1.949, 5.382], [0.667, 4.243, 6.838], [4.625, 6.351, 7.727], [8.202, 0.136, 6.354], [4.425, 3.103, 7.623], [7.179, 9.641, 5.542], [0.771, 4.534, 8.436], [8.822, 2.155, 8.582], [4.677, 1.736, 8.462], [7.845, 4.279, 10.313], [8.435, 2.931, 7.216], [2.536, 8.746, 9.744], [8.262, 5.697, 12.377], [4.595, 1.084, 13.379], [5.921, 9.084, 12.388], [1.352, 7.004, 6.468], [7.817, 1.752, 6.231], [5.42, 7.312, 5.38], [9.778, 3.491, 6.516], [0.057, 9.047, 10.575], [3.579, 0.453, 6.025], [9.847, 3.614, 11.845], [2.006, 3.444, 6.405], [3.749, 8.229, 10.648], [9.753, 10.49, 5.874], [1.272, 7.04, 8.101], [3.524, 6.71, 11.178], [5.799, 8.831, 5.947], [4.354, 9.107, 11.838], [2.869, 7.014, 5.919], [3.464, 1.11, 12.223], [7.788, 0.97, 8.997], [6.238, 1.427, 8.786], [0.658, 9.84, 6.37], [1.704, 2.785, 11.418], [2.009, 0.063, 5.815], [0.447, 6.267, 10.507], [0.725, 9.852, 7.979], [8.026, 0.665, 10.533], [9.991, 2.894, 16.324], [3.978, 0.544, 7.603], [3.627, 3.347, 6.228], [3.968, 5.11, 10.623], [1.66, 0.582, 10.192], [5.976, 8.555, 7.54], [4.214, 4.76, 5.629], [7.401, 4.099, 7.739], [5.302, 4.653, 9.77], [1.76, 8.815, 12.709], [3.836, 1.957, 9.826], [0.737, 3.304, 12.601], [1.314, 5.811, 9.225], [0.459, 1.838, 15.414], [7.554, 3.006, 12.739], [1.203, 9.685, 9.545], [3.978, 4.339, 11.978], [4.566, 9.791, 5.464], [4.319, 6.324, 6.124], [4.956, 2.543, 13.951], [2.767, 5.146, 9.546], [7.211, 4.516, 21.656], [9.799, 2.762, 22.755], [4.548, 9.765, 22.748], [3.125, 4.772, 17.828], [9.801, 9.762, 22.752], [8.652, 1.016, 23.18], [5.802, 6.263, 21.172], [3.081, 6.265, 21.367], [1.965, 4.516, 21.659], [5.906, 6.037, 19.091], [4.79, 4.257, 18.816], [0.537, 2.856, 19.061], [9.798, 6.261, 22.754], [5.842, 4.518, 23.131], [1.668, 8.027, 19.523], [1.747, 6.34, 17.471], [0.592, 8.018, 23.121], [9.892, 1.288, 18.604], [7.23, 6.05, 17.621], [1.965, 8.016, 21.651], [4.783, 1.391, 18.198], [8.651, 4.516, 23.183], [6.799, 9.805, 17.409], [0.592, 4.511, 23.129], [9.916, 4.525, 18.598], [2.218, 2.894, 17.994], [2.946, 8.093, 17.62], [2.812, 0.928, 17.728], [3.882, 9.606, 18.595], [7.214, 8.01, 21.653], [1.742, 0.921, 19.493], [3.078, 2.768, 21.371], [6.987, 1.008, 19.6], [4.173, 6.642, 18.346], [3.76, 4.452, 16.085], [0.554, 2.758, 21.173], [6.146, 2.757, 18.957], [8.332, 6.261, 21.361], [6.74, 8.048, 19.345], [5.799, 2.774, 21.172], [7.215, 1.015, 21.653], [3.078, 9.766, 21.36], [10.747, 9.743, 18.943], [5.841, 1.017, 23.12], [8.595, 0.972, 16.809], [5.738, 9.991, 19.059], [8.652, 8.008, 23.18], [7.456, 2.793, 17.402], [8.327, 2.767, 21.366], [3.402, 8.019, 23.178], [9.254, 9.679, 17.567], [4.549, 2.767, 22.757], [1.574, 9.705, 17.475], [1.962, 1.015, 21.653], [7.609, 8.16, 15.606], [3.401, 1.014, 23.179], [0.535, 2.312, 13.848], [0.55, 9.766, 21.167], [5.842, 8.016, 23.124], [8.12, 7.988, 17.548], [8.602, 4.563, 16.94], [3.401, 4.519, 23.188], [4.55, 6.266, 22.757], [0.495, 6.29, 19.055], [5.801, 9.761, 21.164], [9.647, 7.763, 18.966], [7.13, 4.451, 19.63], [9.409, 6.343, 16.364], [0.557, 6.261, 21.174], [1.77, 4.675, 19.612], [0.592, 1.01, 23.127], [8.324, 9.763, 21.371], [9.966, 7.721, 12.744], [7.235, 8.572, 11.605], [1.379, 4.633, 13.259], [6.775, 2.928, 14.645], [1.586, 6.62, 12.514], [8.394, 6.589, 14.518], [8.82, 7.277, 11.014], [4.201, 10.487, 14.471], [9.98, 0.566, 15.498], [1.931, 1.488, 15.965], [3.089, 6.588, 13.897], [8.139, 0.92, 12.569], [5.729, 8.273, 13.751], [7.716, 4.631, 15.135], [4.043, 8.501, 16.076], [3.58, 8.493, 14.118], [5.959, 9.595, 15.458], [7.31, 1.009, 15.144], [3.478, 4.521, 14.048]]}, "run_times": ["melt and quench of 2 cells with the learned potential PET-MAD, 64 runs (163 atoms): 2,110 to 5,695 s each on 4 vCPUs (AMD EPYC, Intel Xeon).", "r²SCAN relaxation in VASP, 128 runs (163 atoms): 940 to 15,876 s each on 16 vCPUs (AMD EPYC, Intel Xeon).", "HSE06 single point in VASP, 4 runs (163 atoms): 1,570 to 2,206 s each on 16 vCPUs (AMD EPYC)."]}